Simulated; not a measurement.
{"formula": "BaZnF4", "space_group": "Cmc2_1", "property": "relaxed structure and ground state", "method": {"name": "r²SCAN+rVV10", "program": "dft", "in_general": "The crystal is relaxed with density functional theory in a plane-wave PAW code, using r²SCAN+rVV10, with spin. That is r²SCAN, a meta-GGA functional, with the nonlocal rVV10 term for dispersion forces. DFT starts from a learned potential's guess (PET-MAD or PET-OMat) where that lies near the starting structure, and from the starting structure too where the guess goes far. A few collinear magnetic orders are tried wherever a moment survives, and the relaxation keeps the starting symmetry unless such an order lowers it. All this is at 0 K, for perfectly ordered crystals, without zero-point energy, spin–orbit coupling or a Hubbard U."}, "values": {"volume_Å3_per_atom": 14.48, "density_g_per_cm3": 5.33, "formation_energy_eV_per_atom": -3.449, "cohesive_energy_eV_per_atom": 4.69, "band_gap_eV": 5.38, "least_direct_gap_eV": 5.38, "magnetic_order": "none"}, "structure": {"cell": {"a": 4.214, "b": 14.315, "c": 5.762}, "sites": [["Ba", "4a", 0, 0.1443, 0], ["Zn", "4a", 0, 0.4101, 0.0334], ["F", "4a", 0, 0.0782, 0.5396], ["F", "4a", 0, 0.3003, 0.2419], ["F", "4a", 0, 0.3278, 0.7632], ["F", "4a", 0, 0.4732, 0.3539]], "relaxed_in": "r²SCAN+rVV10", "starting_structure": "a measured one from the Crystallography Open Database", "before_relaxation": {"space_group": "Cmc2_1", "cell": {"a": 4.204, "b": 14.573, "c": 5.848}, "sites": [["Ba", "4a", 0, 0.1474, 0], ["Zn", "4a", 0, 0.413, 0.037], ["F", "4a", 0, 0.0807, 0.5455], ["F", "4a", 0, 0.3022, 0.2374], ["F", "4a", 0, 0.3336, 0.7662], ["F", "4a", 0, 0.4712, 0.3626]]}}, "measured": ["Measured at 290 K: a = 4.204 Å, b = 14.573 Å and c = 5.848 Å (Posse et al., Acta Crystallographica B, 2009; COD 2104455). The relaxed volume is 3.0% smaller. In the measured cell, the relaxed fractional coordinates put every atom within 0.09 Å of its measured place."], "notes_on_the_results": {"notes": ["Relaxed BaZnF₄: space group Cmc2_1, 12 atoms in the primitive cell, 14.48 Å³ per atom, 5.33 g/cm³", "Neighbours: Ba has 11 F at 2.63 to 3.25 Å [2 more F at 3.82 Å]. Zn has 6 F at 1.95 to 2.11 Å [ZnF₆ octahedron, angles 79 to 96°]. F1 has 2 Zn at 2.11 Å (171° apart) and 3 Ba (1 at 2.82, 1 at 3.19 and 1 at 3.25 Å). F2 has 1 Zn at 1.98 Å and 3 Ba (1 at 2.63 and 2 at 2.70 Å). F3 has 1 Zn at 1.95 Å and 3 Ba (2 at 2.63 and 1 at 2.96 Å). F4 has 2 Zn at 1.96 and 2.06 Å (148° apart) and 2 Ba at 2.82 Å. The shortest Ba–Zn distance is 3.50 Å and Zn–Zn 3.86 Å.", "Formation energy: −3.449 eV per atom, from bcc Ba (space group Im-3m), hcp Zn (space group P6_3/mmc) and F₂ molecules.", "Magnetism: no moments survive from a start with parallel spins.", "Band gap (r²SCAN+rVV10): 5.38 eV, direct, at Γ."]}, "run_times": {"this_calculation": ["r²SCAN+rVV10 single point, 2 runs (12 atoms): 18 s (216 k-points) and 25 s (48 k-points, spin-polarised) on 4 vCPUs (AMD EPYC).", "r²SCAN+rVV10 relaxation (12 atoms, 48 k-points, 8 steps): 60 s on 4 vCPUs (AMD EPYC).", "r²SCAN+rVV10 single point with band energies (12 atoms, 48 k-points, bands at 83 k-points): 11 s on 16 vCPUs (Intel Xeon).", "r²SCAN+rVV10 single point with band energies (12 atoms, 48 k-points, bands at 18 k-points): 11 s on 4 vCPUs (AMD EPYC).", "Together these used 11 vCPU-minutes."]}}